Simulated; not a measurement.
{"formula": "MnCoRuGa", "space_group": "F-43m", "property": "Bader charges", "method": {"name": "r²SCAN, with Bader's analysis of the density", "program": "our DFT code", "known_error": "In our tests on over 100 crystals, our DFT code's and VASP's mean charges of an element differed by 0.01 e in the median, and by about 0.3 e at most, in perchlorates, where our DFT code's match a calculation with all the electrons."}, "notes": ["A Bader charge is not an oxidation state: in a salt it's usually smaller, and in an alloy it also counts how the atoms share the space.", "Our own script averages the atoms' charges, and gives any maximum of the density on a bond between two like atoms of a non-metal or metalloid to those atoms.", "Electrons between the atoms, as in an electride, count as an atom's unless the density has a maximum there.", "The remaining notes are on the crystal's structure and ground state.", "r²SCAN puts the magnetic metals Cr, Fe and Co too low in energy beside many of their compounds, so one that has been made can seem unstable, most of all where that element is among its competing phases.", "r²SCAN can give a metal moments that are too large, or that the real one lacks, and can choose the wrong order."], "caution": "The crystal's structure or ground state is in some doubt; see the notes after the results.", "structure": {"cell": {"a": 5.878}, "sites": [["Mn", "4a", 0, 0, 0], ["Co", "4c", 0.25, 0.25, 0.25], ["Ru", "4d", 0.75, 0.75, 0.75], ["Ga", "4b", 0.5, 0.5, 0.5]], "relaxed_in": "r²SCAN", "starting_structure": "a calculated one from the Open Quantum Materials Database"}, "values": {"mean_charges_e": {"Mn": 0.66, "Co": -0.15, "Ru": -0.82, "Ga": 0.31}, "mean_basin_volumes_Å3": {"Mn": 10.2, "Co": 12.0, "Ru": 16.9, "Ga": 11.6}}, "ground_state": {"method": "r²SCAN", "program": "our DFT code", "energy_above_hull_meV_per_atom": 23, "magnetic_order": "antiferromagnetic"}, "notes_on_the_results": {"notes": ["The remaining notes are on the crystal's structure and ground state.", "In its magnetic order, a distortion strains the crystal by up to 1.0% and shifts atoms by up to 0.04 Å, which is averaged out in the structure that is given."]}, "run_times": {"this_property": ["Our DFT code, r²SCAN single point with Bader charges (8 atoms, 864 k-points, spin-polarised): 74 s on 4 vCPUs (AMD EPYC)."]}}